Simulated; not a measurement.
{"material": "amorphous SiO₂/largely crystalline HfO₂ with an oxide layer of 75% Eu and 25% Pr", "family": "dipole layers between amorphous silica and largely crystalline hafnia", "design": {"dopant": "Eu", "codopant": "Pr", "share": 25}, "added_cations_1e14_per_cm2": {"Eu": 5.44, "Pr": 1.81}, "method": "Learned potentials made this structure. NEP89 quenched the two films, and PET-MAD relaxed them, and then, with every mass set to 25 u, melted the middle of the stack at 5000 K, held it at 3200 K for 4.5 ps, cooled it to 1400 K in 9 ps and then to 100 K, and relaxed it. r²SCAN in VASP at 420 eV (PAW, Γ point, dipole correction) then relaxed it for up to 12 steps, towards 0.12 eV/Å. Atoms tagged 0 stayed where the potentials put them, and those tagged 2 moved as one body. A threshold shift is the vacuum step of a blank, which is the same stack with a layer of HfO₂, less this stack's. The learned potential is poor for open 4f shells, so it melted Y in place of Eu, and only the DFT relaxation tells the two apart. There Eu is trivalent, with its 4f electrons held in the core, so their levels are left out of the gap. The learned potential is poor for open 4f shells, so it melted La in place of Pr, and only the DFT relaxation tells the two apart. There Pr is trivalent, with its 4f electrons held in the core, so their levels are left out of the gap. Our DFT code has no PAW file of Eu, Gd or Yb with 4f in the core, so VASP calculated these cells. The undoped ones are our DFT code's.", "check_against_measurements": "This method missed its check: for six elements, differences between mean shifts were 0.32 V off, where 0.25 was allowed and predicting no change gives 0.44. That supports a large change's direction, and not its size. The other quantities are unchecked. No measured shift was compared for Eu. No measured shift was compared for Pr.", "limits": "There is no silicon channel, gate metal or fixed charge, and the layer was put at the interface by hand. The potentials have no explicit long-range electrostatics. PET-MAD's energies favour large dipoles more than r²SCAN's do, so it probably exaggerates differences between layers. The slab's free faces can set its gap. The melt's height is fixed by an assumed volume for each oxide, which the added thickness mostly repeats.", "note": "This is one small glass. Its step scatters from glass to glass by 0.6 to 1.2 V, depending on the layer, so only the mean of many is a prediction. A state's shares are of its weight inside VASP's PAW spheres, and another division would give other shares.", "caution": "Some of these results are doubtful; see the notes after them.", "zero_of_the_shifts": "The blank only adds HfO₂ to HfO₂, which should shift nothing, yet its vacuum step lies 0.26 ± 0.05 V from that of the stack with no layer, for an unknown cause. So the zero of these shifts is unsure by about that much, and those from the blank were mostly more negative than the measured ones.", "threshold_shift_of_all_cells_V": {"mean": -0.383, "standard_error": 0.066, "cells": 128, "mean_from_the_stack_with_no_layer": -0.118}, "r2SCAN": {"vacuum_step_hafnia_less_silica_eV": -0.534, "slab_gap_eV": 4.433, "highest_filled_state_shares": {"O": 0.92, "Si": 0.0, "Hf": 0.07, "Eu": 0.01, "Pr": 0.0}, "lowest_empty_state_shares": {"O": 0.17, "Si": 0.02, "Hf": 0.74, "Eu": 0.06, "Pr": 0.01}, "threshold_shift_V": -1.32, "largest_force_left_eV_per_angstrom": 0.337, "dopants": {"Eu": {"effective_coordination_number": 5.12, "oxygen_bond_angstrom": 2.272, "share_of_its_oxygens_on_Si": 0.24, "share_of_its_oxygens_on_Hf": 0.76}, "Pr": {"effective_coordination_number": 3.82, "oxygen_bond_angstrom": 2.326, "share_of_its_oxygens_on_Si": 0.29, "share_of_its_oxygens_on_Hf": 0.71}}, "Si_O_Si_bridges": 44, "oxygens_on_one_Si": 8, "O_O_bonds": 0}, "structure_from_the_learned_potentials": {"cell_angstrom": [10.5, 10.5, 29.0], "elements": "O O O O O O O O O O Si O O Si O Si O Si Si Si O O Si O Si Si O O O O O O O O O Si Si Si Si O O O O Si Si Si Si O O O O O O Si O Si Si Si O Si Si O O O Si O O O O O O O Hf O O Hf O O O Hf Hf O Hf O Hf Hf Hf Hf O Hf O O Hf O O O Hf Hf Hf O O O O O O O O O O O O Hf Hf O Hf Hf O O O Hf O O Hf O O O O O Hf O O O O O O Hf O O Hf O O O O Hf O O Eu Eu Pr O Eu O O Eu O O O O O Eu Pr O O Eu", "tags": "00000010100110011001011100111000000101111111001101010010101110101011111111121122221111221121212211222221111222121122121111112121212212212211222211111111111111111111", "positions_angstrom": [[5.554, 1.892, 6.06], [6.562, 4.452, 5.551], [10.26, 9.547, 7.497], [0.335, 1.472, 8.616], [4.855, 10.169, 7.424], [3.696, 0.195, 5.083], [1.099, 7.554, 12.608], [0.95, 10.071, 5.17], [1.795, 10.152, 12.783], [6.982, 8.707, 7.525], [5.445, 3.518, 6.354], [3.463, 7.726, 13.646], [4.14, 0.731, 11.394], [2.313, 3.588, 5.987], [0.058, 5.784, 7.762], [3.521, 7.35, 9.434], [2.651, 5.439, 12.403], [0.138, 5.9, 6.148], [1.889, 1.726, 8.219], [5.07, 7.865, 13.361], [4.656, 7.613, 8.329], [2.139, 7.144, 8.643], [2.2, 6.671, 13.411], [7.66, 3.506, 9.586], [2.177, 0.62, 5.544], [10.296, 10.442, 8.826], [3.514, 3.432, 11.045], [1.604, 1.725, 11.386], [8.791, 3.385, 11.96], [8.821, 9.131, 5.466], [3.919, 3.954, 5.896], [5.776, 3.847, 7.944], [0.394, 7.495, 5.798], [2.238, 0.575, 7.152], [6.264, 9.827, 5.284], [4.616, 9.685, 11.011], [7.304, 8.705, 5.912], [3.115, 1.884, 10.82], [0.881, 6.206, 9.09], [10.148, 5.638, 12.031], [8.814, 10.461, 9.411], [6.191, 3.938, 11.788], [3.496, 8.624, 10.483], [2.853, 4.919, 10.897], [7.601, 5.665, 5.994], [6.919, 4.729, 8.748], [7.419, 2.985, 11.121], [5.345, 9.202, 12.381], [7.612, 5.646, 7.616], [3.872, 5.95, 10.175], [9.173, 5.46, 5.547], [9.092, 8.248, 11.935], [2.057, 3.175, 7.535], [10.387, 9.056, 5.954], [0.789, 9.965, 10.119], [5.102, 0.3, 5.94], [6.446, 5.572, 11.67], [5.566, 8.991, 8.29], [1.512, 4.942, 9.96], [0.869, 0.17, 11.599], [9.035, 4.785, 12.784], [7.103, 7.134, 5.457], [5.429, 6.613, 12.356], [1.957, 2.213, 5.121], [10.278, 7.234, 11.684], [1.336, 4.87, 5.637], [5.778, 9.584, 9.833], [6.619, 5.769, 10.037], [9.93, 1.435, 18.035], [0.017, 7.137, 10.067], [3.078, 1.56, 9.269], [6.985, 1.51, 11.515], [6.43, 0.718, 19.711], [9.935, 0.686, 12.148], [7.985, 7.024, 20.245], [1.294, 7.179, 22.384], [7.937, 6.142, 15.729], [8.489, 4.502, 19.973], [8.293, 5.814, 23.86], [10.044, 4.514, 23.489], [4.796, 1.93, 22.387], [4.796, 5.811, 23.856], [10.254, 5.625, 19.7], [10.344, 6.736, 17.944], [3.247, 4.355, 15.326], [6.18, 6.687, 16.246], [6.542, 9.763, 23.486], [6.546, 4.518, 23.487], [2.551, 2.878, 14.079], [6.426, 8.094, 19.336], [6.542, 8.29, 22.094], [3.052, 6.852, 18.154], [1.293, 1.928, 22.388], [1.486, 4.503, 19.821], [1.292, 8.619, 23.909], [8.292, 0.561, 23.864], [3.118, 5.746, 19.784], [8.575, 2.985, 18.609], [10.042, 9.765, 23.487], [3.045, 3.04, 22.103], [10.044, 3.04, 22.101], [8.291, 8.62, 23.906], [4.797, 3.371, 23.914], [3.05, 1.271, 18.098], [8.314, 1.629, 20.204], [8.344, 10.011, 16.584], [4.518, 4.396, 19.468], [4.79, 0.561, 23.859], [10.044, 8.29, 22.097], [3.044, 8.292, 22.097], [6.054, 8.468, 17.328], [8.293, 7.178, 22.382], [6.373, 10.1, 16.134], [4.994, 9.65, 19.724], [4.793, 7.179, 22.382], [3.045, 4.514, 23.489], [1.49, 9.558, 19.254], [1.294, 5.81, 23.857], [6.104, 0.875, 17.685], [6.473, 5.072, 19.883], [2.713, 3.886, 17.124], [1.368, 1.511, 20.27], [3.12, 0.25, 19.797], [1.548, 8.854, 16.343], [8.295, 3.371, 23.914], [6.61, 3.201, 18.875], [10.041, 5.762, 21.902], [7.735, 9.647, 19.543], [8.294, 1.928, 22.389], [4.691, 1.674, 20.255], [1.293, 3.368, 23.917], [3.036, 0.513, 21.902], [10.167, 4.197, 18.123], [3.044, 5.763, 21.903], [10.039, 0.512, 21.904], [1.456, 7.941, 18.043], [4.793, 8.619, 23.91], [6.541, 0.513, 21.903], [9.0, 1.245, 15.997], [6.474, 6.155, 18.23], [1.291, 0.56, 23.861], [6.545, 5.763, 21.899], [6.546, 3.041, 22.1], [3.042, 9.766, 23.487], [1.794, 5.869, 14.756], [8.439, 3.11, 16.57], [1.369, 2.742, 18.46], [9.676, 5.192, 16.193], [5.435, 1.936, 13.814], [9.719, 4.234, 14.141], [8.164, 10.116, 11.336], [4.882, 3.107, 15.627], [4.966, 6.881, 20.301], [4.706, 2.766, 17.805], [7.718, 5.706, 12.679], [1.254, 7.014, 20.246], [5.96, 8.163, 14.674], [4.679, 0.192, 15.085], [7.31, 1.045, 14.804], [9.913, 10.494, 19.744], [2.325, 10.358, 15.014], [4.712, 5.732, 15.394], [0.23, 1.301, 15.042], [0.544, 2.534, 13.34]]}, "structure_after_r2SCAN": {"cell_angstrom": [10.5, 10.5, 29.0], "elements": "O O O O O O O O O O Si O O Si O Si O Si Si Si O O Si O Si Si O O O O O O O O O Si Si Si Si O O O O Si Si Si Si O O O O O O Si O Si Si Si O Si Si O O O Si O O O O O O O Hf O O Hf O O O Hf Hf O Hf O Hf Hf Hf Hf O Hf O O Hf O O O Hf Hf Hf O O O O O O O O O O O O Hf Hf O Hf Hf O O O Hf O O Hf O O O O O Hf O O O O O O Hf O O Hf O O O O Hf O O Eu Eu Pr O Eu O O Eu O O O O O Eu Pr O O Eu", "tags": "00000010100110011001011100111000000101111111001101010010101110101011111111121122221111221121212211222221111222121122121111112121212212212211222211111111111111111111", "positions_angstrom": [[5.554, 1.892, 6.06], [6.562, 4.452, 5.551], [10.26, 9.547, 7.497], [0.335, 1.472, 8.616], [4.855, 10.169, 7.424], [3.696, 0.195, 5.083], [0.802, 7.306, 12.791], [0.95, 10.071, 5.17], [1.794, 9.948, 12.708], [6.982, 8.707, 7.525], [5.445, 3.518, 6.354], [3.262, 7.564, 13.626], [4.072, 0.637, 11.396], [2.313, 3.588, 5.987], [0.058, 5.784, 7.762], [3.499, 7.283, 9.385], [2.512, 5.366, 12.322], [0.138, 5.9, 6.148], [1.889, 1.726, 8.219], [4.866, 7.653, 13.286], [4.656, 7.613, 8.329], [2.144, 7.084, 8.556], [2.021, 6.455, 13.446], [7.629, 3.461, 9.54], [2.177, 0.62, 5.544], [10.296, 10.442, 8.826], [3.417, 3.359, 11.021], [1.541, 1.564, 11.323], [8.624, 3.146, 11.895], [8.821, 9.131, 5.466], [3.919, 3.954, 5.896], [5.776, 3.847, 7.944], [0.394, 7.495, 5.798], [2.238, 0.575, 7.152], [6.264, 9.827, 5.284], [4.525, 9.589, 11.003], [7.304, 8.705, 5.912], [3.06, 1.808, 10.82], [0.888, 6.184, 9.075], [9.948, 5.429, 11.738], [8.819, 10.458, 9.432], [6.04, 3.813, 11.644], [3.418, 8.547, 10.44], [2.788, 4.846, 10.838], [7.601, 5.665, 5.994], [6.919, 4.729, 8.748], [7.26, 2.848, 11.016], [5.17, 9.041, 12.384], [7.612, 5.646, 7.616], [3.824, 5.87, 10.116], [9.173, 5.46, 5.547], [8.913, 8.028, 11.865], [2.057, 3.175, 7.535], [10.387, 9.056, 5.954], [0.81, 9.872, 10.037], [5.102, 0.3, 5.94], [6.335, 5.435, 11.624], [5.566, 8.991, 8.29], [1.475, 4.868, 9.874], [0.87, -0.01, 11.543], [8.93, 4.578, 12.617], [7.103, 7.134, 5.457], [5.276, 6.447, 12.274], [1.957, 2.213, 5.121], [10.138, 7.054, 11.658], [1.336, 4.87, 5.637], [5.728, 9.529, 9.856], [6.583, 5.742, 10.018], [9.585, 0.827, 17.781], [0.114, 7.142, 10.097], [3.079, 1.516, 9.26], [6.784, 1.38, 11.395], [6.086, 0.015, 19.483], [9.925, 0.451, 12.126], [7.599, 6.33, 19.971], [0.925, 6.485, 22.097], [7.626, 5.651, 15.511], [8.157, 3.848, 19.725], [7.924, 5.12, 23.572], [9.675, 3.82, 23.201], [4.427, 1.236, 22.1], [4.427, 5.117, 23.569], [9.912, 4.976, 19.462], [10.011, 6.205, 17.767], [3.123, 3.995, 15.148], [5.902, 6.218, 16.047], [6.173, 9.069, 23.199], [6.178, 3.824, 23.2], [2.571, 2.585, 13.832], [6.042, 7.447, 19.11], [6.173, 7.596, 21.807], [2.749, 6.178, 17.875], [0.924, 1.234, 22.101], [1.139, 3.861, 19.536], [0.924, 7.925, 23.622], [7.923, -0.133, 23.576], [2.78, 5.075, 19.516], [8.212, 2.364, 18.328], [9.673, 9.071, 23.2], [2.676, 2.346, 21.815], [9.675, 2.346, 21.813], [7.922, 7.926, 23.619], [4.428, 2.677, 23.626], [2.708, 0.531, 17.73], [7.923, 0.994, 19.915], [8.187, 9.441, 16.373], [4.187, 3.744, 19.26], [4.421, -0.133, 23.572], [9.675, 7.596, 21.81], [2.675, 7.598, 21.81], [5.825, 7.963, 17.132], [7.924, 6.484, 22.094], [6.225, 9.559, 15.92], [4.62, 8.992, 19.443], [4.424, 6.485, 22.095], [2.676, 3.82, 23.202], [1.205, 8.88, 19.02], [0.926, 5.116, 23.57], [5.956, 0.308, 17.486], [6.151, 4.457, 19.601], [2.455, 3.316, 16.846], [1.061, 0.858, 19.974], [2.768, -0.391, 19.512], [1.353, 8.271, 16.139], [7.926, 2.677, 23.626], [6.302, 2.714, 18.523], [9.672, 5.068, 21.614], [7.37, 8.958, 19.353], [7.925, 1.234, 22.101], [4.347, 1.011, 19.952], [0.924, 2.674, 23.629], [2.667, -0.181, 21.615], [9.788, 3.613, 17.881], [2.675, 5.069, 21.615], [9.67, -0.182, 21.616], [1.185, 7.299, 17.796], [4.424, 7.925, 23.623], [6.172, -0.181, 21.615], [8.856, 0.666, 15.751], [6.073, 5.578, 17.961], [0.922, -0.134, 23.574], [6.176, 5.069, 21.612], [6.178, 2.347, 21.812], [2.673, 9.072, 23.2], [1.654, 5.517, 14.711], [8.172, 2.455, 16.27], [1.03, 2.11, 18.118], [9.438, 4.802, 16.021], [5.334, 1.542, 13.721], [9.709, 4.062, 13.93], [8.048, 9.976, 11.341], [4.801, 2.845, 15.459], [4.592, 6.231, 20.038], [4.404, 2.121, 17.548], [7.603, 5.494, 12.634], [0.929, 6.346, 19.985], [5.816, 7.828, 14.569], [4.516, -0.148, 15.021], [7.207, 0.416, 14.493], [9.544, 9.779, 19.436], [2.195, 9.942, 15.01], [4.464, 5.456, 15.002], [0.205, 0.951, 15.036], [0.477, 2.277, 13.305]]}, "notes_on_the_results": {"known_limit": "Where our DFT code holds a lanthanide's 4f shell in the core, it uses pslibrary's PAW files with an added f projector. That projector was set by agreement with VASP, so a repeat in VASP isn't wholly independent. "}, "run_times": ["melt and quench of 2 cells with the learned potential PET-MAD, 64 runs (164 atoms): 2,054 to 5,279 s each on 4 vCPUs (AMD EPYC, Intel Xeon).", "r²SCAN relaxation in VASP, 128 runs (164 atoms): 1,186 to 5,922 s each on 16 vCPUs (AMD EPYC, Intel Xeon).", "HSE06 single point in VASP, 4 runs (164 atoms): 1,214 to 2,394 s each on 16 vCPUs (AMD EPYC)."]}